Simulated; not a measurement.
{"formula": "CuBSe2", "space_group": "Pna2_1", "property": "point defect", "of": {"defect": "B on Se's site", "site": ["Se", "4a", 0.1072, 0.144, 0.607]}, "method": {"name": "HSE06 supercell at one k-point, with the atoms held where r²SCAN left them after a search in PBEsol, and corrected for its size", "program": "VASP 6.6.1, with our DFT code for the band gap and the permittivities, and pydefect 0.10.1 for the correction"}, "notes": ["Only the nearest neighbours are listed, so longer bonds may be left out.", "The remaining notes are on the crystal's structure and ground state.", "r²SCAN puts Cu's and Ag's filled d levels too high, so such a compound's gap is typically 0.6 to 1.1 eV too narrow, and can close."], "caution": "Some of these results are doubtful; see the notes after them.", "structure": {"cell": {"a": 6.137, "b": 7.381, "c": 5.986}, "sites": [["Cu", "4a", 0.0876, 0.1257, 0], ["B", "4a", 0.0647, 0.6266, 0.0084], ["Se", "4a", 0.0577, 0.6044, 0.6558], ["Se", "4a", 0.1072, 0.144, 0.607]], "relaxed_in": "r²SCAN", "starting_structure": "a calculated one from the Alexandria database"}, "values": {"host_band_gap_eV": 2.6, "stable_charges": [1, 0, -1, -3], "further_charges_may_be_stable": true, "transition_levels": [{"charges": "+1/0", "above_valence_band_eV": null, "below_conduction_band_eV": null}, {"charges": "0/-1", "above_valence_band_eV": null, "below_conduction_band_eV": null}, {"charges": "-1/-3", "above_valence_band_eV": 1.82, "below_conduction_band_eV": 0.78}]}, "ground_state": {"method": "r²SCAN", "program": "our DFT code", "energy_above_hull_meV_per_atom": 44, "magnetic_order": "none"}, "notes_on_the_results": {"notes": ["Charges from +1 to −3 were calculated, in a supercell of 64 atoms whose images lie 11.3 Å apart. There, at one mean-value k-point, away from Γ, VASP relaxed 16 defect structures with PBEsol, and then, with r²SCAN, the best at each charge that the defect held. A relaxation stops, often at its first step in the second functional, once it is predicted to gain under 4 meV more in the first or 8 meV in the second, and that gain is counted. One that runs out of steps may have up to 50 meV left. The size correction (after Kumagai and Oba) uses a static permittivity of 9.3 to 9.8 by axis. Of two sites it is on the one that is lowest at a charge of −3, by 0.03 eV in PBEsol. Its other charges were started only there, and on another site its levels may differ.", "VASP then ran HSE06 on five of the defect's structures and on the perfect cell, with the atoms held. Those are the states that were stable in r²SCAN or might become so, and the hybrid hasn't tested any other charge. The valence-band top is the perfect cell's highest level, moved by r²SCAN's step from its k-point to the true top, and the gap of 2.6 eV is HSE06's by our DFT code.", "A carrier is widely spread in the hybrid. In so small a cell its exchange with itself and the size correction then make its level too deep, so that isn't settled. In our tests such acceptors came out 0.15 to 0.35 eV deeper than measured.", "As the Fermi level rises through the gap, the defect's charge seems to go from +1 to 0, then −1, then −3. (+1/0) isn't settled, and came out 0.10 eV above the valence-band top and 2.51 eV below the conduction-band bottom. (0/−1) isn't settled, and came out 0.30 eV above the valence-band top and 2.30 eV below the conduction-band bottom. (−1/−3) lies 1.82 eV above the valence-band top and 0.78 eV below the conduction-band bottom. It takes more than one electron at once, but there the charge −2 lies 0.03 eV higher, so near that a negative U isn't shown.", "Counting from the valence-band top, the study from r²SCAN's energies, in the same gap, has (+1/−1) at 0.27 eV; (−1/−3) at 1.79 eV.", "At a charge of −3, it has 2 B at 1.57 Å and 2 Cu at 2.06 Å, where Se had 2 B at 2.09 Å and 2 Cu at 2.36 to 2.41 Å, and 2 B atoms have moved 0.9 to 1.1 Å off their sites. At a charge of −1, it has 2 B at 1.71 Å and 2 Cu at 2.05 to 2.12 Å, where Se had 2 B at 2.09 Å and 2 Cu at 2.36 to 2.41 Å, and lies 0.4 Å off the site. At a charge of 0, with one unpaired electron and 40% of the atoms' spin on one B and two Cu, it has 2 B at 1.70 to 1.74 Å and 2 Cu at 2.05 to 2.13 Å, where Se had 2 B at 2.09 Å and 2 Cu at 2.36 to 2.41 Å, and lies 0.3 Å off the site. At a charge of +1, it has 1 B at 1.63 Å and 2 Cu at 1.99 Å, where Se had 2 B at 2.09 Å and 2 Cu at 2.36 to 2.41 Å (of which 1 B is now 3.49 Å away), and lies 0.8 Å off the site.", "At a charge of 0 a carrier has a wide orbital, which in so small a cell gains up to 0.12 eV too much by exchange with itself, so it may be bound that much less.", "The study in r²SCAN has these doubts, which the hybrid hasn't tested. A separate search, for the crystal's doping limits, found this defect lower, with a formation energy at the valence-band top of 3.04 eV at a charge of −1 and 4.71 eV at −2, though perhaps on another site. So a stable charge or a level may be missing or wrong here.", "HSE06 often makes so wide a gap too narrow, by a few tenths of an eV or, in the widest, by over 2 eV, so levels may lie further from one edge or both than is given, and one just inside the true gap may be missed.", "Another form of this crystal is 2 meV per atom lower, so this one may be unstable to a distortion that this supercell can't hold."], "on_the_method": {"known_error": "This sort of defect wasn't checked systematically, but donors' levels deeper than 0.1 eV were 0.3 eV from measured ones on average, and anion vacancies' 0.5 eV."}}, "run_times": {"this_property": ["Our DFT code, r²SCAN single point (16 atoms, 36 k-points): 13 s on 4 vCPUs (AMD EPYC).", "Our DFT code, HSE06 single point with band energies (16 atoms, 32 k-points, bands at 4 k-points): 2.3 min on 16 vCPUs (AMD EPYC).", "Our DFT code, r²SCAN single point with band energies (16 atoms, 64 k-points, bands at 4 k-points): 21 s on 4 vCPUs (AMD EPYC).", "Our DFT code, r²SCAN DFPT Γ-point phonons, permittivity and Born charges with their ground state (16 atoms, 72 k-points, further k-points of its own for the field's response): 2.1 min on 16 vCPUs (AMD EPYC).", "pydefect, finite-size charge corrections, 21 runs: 2 to 3 s each on 4 vCPUs (AMD EPYC), summing to 47 s.", "Its runs, timed or not, include those on the perfect crystal, and the semilocal search for the defect's structures."]}}